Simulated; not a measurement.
{"step": "P(CH3)3* → P(CH3)2* + CH3*", "face": "θ-CuAl₂(101)", "about": "Part of a network of reactions for the thermal atomic layer deposition of CuAl2 on itself. The slab was cut from the crystal at rev-vdW-DF2's lattice (a = 6.044, c = 4.870 Å), and is 6.3 Å thick, with its lowest 42% of atoms held and Al and Cu outermost. In rev-vdW-DF2 its surface energy is 20% above that of the lowest face that was tried, (001), at chemical potentials midway between those of the film's equilibria with its two neighbouring solids. In rev-vdW-DF2's tests of this slab with Cl, CO and an adatom, a finer k-mesh than the energies' moved an energy of adsorption by up to 0.03 eV (2.5%), a wider cell (where the site was the same) by 0.01 eV (1.1%), and more held layers by 0.11 eV (10.4%), where the percentages are of those energies' mean size. By rev-vdW-DF2's static energies this ending would take up more Al even at the film's Al-poor limit, so a lone fragment here binds to a face that would probably be partly covered. The film is taken to be this form of the crystal, though it may grow in another, or be amorphous.", "method": "Plane-wave PAW DFT in our DFT code. rev-vdW-DF2 made the structures and vibrations, from starts that learned potentials proposed, and r²SCAN+rVV10, optB88-vdW and RPBE are single points on those structures. optB88-vdW is close kin to rev-vdW-DF2, so their agreement shows little, and RPBE has no dispersion, so it binds large fragments too weakly. A star marks what is adsorbed. Each fragment is alone in its cell on a clean face, where a film that grows is crowded and rough. Energies are electronic, with no zero-point energy unless they say so. The slab is Al48Cu24, with its lowest 30 atoms held, in a cell of 1.41 nm² by 22.5 Å, with a dipole correction. Its k-mesh is 2×2 shifted for structures and 3×3 shifted for energies, which are extrapolated from a Gaussian smearing of 0.2 eV. Each energy had a search for lower electronic states. rev-vdW-DF2's also tested for a magnet, and the other methods have spin only where it found one. Wavenumbers are with the slab held still, so by the reduced mass the stretch of a bond to one of its atoms is too low, by up to about half where that atom is much the lighter. Reactants and products are each at their lowest found, and apart, from runs that aren't among those timed here. Free molecules and solids were relaxed in rev-vdW-DF2 too, in cells and meshes of their own, and each method has one cutoff for them and the slab. Atoms count as bonded within 1.22 times the sum of their covalent radii plus 0.1 Å, and hollows of different stacking aren't told apart.", "search": "The learned potential PET-MAD began 18 scans and 40 guesses with the bonds half made, and refined the lowest, which it also tried at 24 other places. Another learned potential climbed from 32 copies of the lowest tops. DFT tried 3 of the lowest paths, and a lower one may exist. Moves between sites and conformers are taken to be faster than the step. One calculator jumped between all these structures, which is the likely cause of any warning on its trajectory's energy.", "known_errors": ["Against 15 barriers of small molecules on Ru, Rh, Ir and NiAl, derived from measurements (three are those of functionals that match molecular beams, one of them RPBE), the mean absolute error was 0.41 eV (46% of the mean size) in rev-vdW-DF2, 0.50 (55%) in r²SCAN+rVV10, 0.35 (39%) in optB88-vdW and 0.16 (18%) in RPBE. On average rev-vdW-DF2 put the 7 from the gas 0.56 eV (77%) too low, the 5 splittings on the surface 0.29 eV (31%) too low and the 3 recombinations 0.28 eV (22%) too high. In rev-vdW-DF2, 29 differences between them of over 0.2 eV (0.87 on average) were 58% off, and 86% had the right sign. So rev-vdW-DF2 missed our pass mark (0.2 eV and 25%, with differences under 50% off and 85% right in sign). RPBE met it. Trends between faces are barely tested. No measured case had a halogen, a precursor or a large ligand, or was on Mo or a silicide.", "A random 162 steps were searched again on PET-MAD alone, about three times as hard and from another seed. In rev-vdW-DF2 its top was over 0.1 eV lower (about 14% of a typical barrier) in 24, and that much higher in 11. Only 10 of the lower ones were converged saddles that lead to the products, and those were at most 0.5 eV lower.", "As a test of the program alone, VASP made r²SCAN+rVV10 single points on the same structures for 1099 steps of smaller fragments without spin. Its barriers differed from our DFT code's by a mean 0.004 eV (0.6% of their mean size), and by at most 0.03."], "outcome": "The top is a saddle that was converged on DFT's forces, with a negative curvature along its mode. DFT relaxations from its two sides gave the structures before and after it. Those could stop at 0.05 eV/Å, so either may be a shelf and no true minimum.", "top_above_the_reactants_eV": {"r²SCAN+rVV10": 1.9, "optB88-vdW": 1.81, "RPBE": 2.01}, "top_above_the_free_molecule_eV": {"r²SCAN+rVV10": 0.44, "optB88-vdW": 0.59, "RPBE": 1.54, "signs": "agree"}, "reaction_energy_eV": {"rev-vdW-DF2": -0.06, "r²SCAN+rVV10": -0.16, "optB88-vdW": -0.1, "RPBE": -0.01, "range": "0.15 eV, of values near zero (0.10 eV without RPBE)", "signs": "too near zero to tell"}, "rates": {"about": "By transition-state theory, at kT/h over the highest in free energy of the top and the two sides, with no tunnelling, diffusion or count of equivalent paths. Where two fragments meet, a constant is per site, and is to be multiplied by both coverages. The adsorbate's atoms vibrate harmonically on a rigid slab, with imaginary modes and those under 50 cm⁻¹ raised to that, which understates the entropy of what is loosely bound.", "°C": [200, 300, 400], "forward": {"rev-vdW-DF2_zero_point_change_to_the_top_eV": -0.08, "rev-vdW-DF2_prefactor_over_the_top_at_300_°C_per_s": "3.1e+12", "log10_rate_constant_per_s": {"rev-vdW-DF2": [-6.0, -2.7, -0.4], "r²SCAN+rVV10": [-7.0, -3.6, -1.1], "optB88-vdW": [-6.0, -2.7, -0.4], "RPBE": [-8.1, -4.5, -1.9], "range": [2.1, 1.5], "range_without_RPBE": [1.0, 0.9, 0.7]}}, "backward": {"rev-vdW-DF2_zero_point_change_to_the_top_eV": 0.01, "rev-vdW-DF2_prefactor_over_the_top_at_300_°C_per_s": "7.9e+11", "log10_rate_constant_per_s": {"rev-vdW-DF2": [-8.0, -4.5, -2.1], "r²SCAN+rVV10": [-10.2, -6.3, -3.6], "optB88-vdW": [-8.5, -5.0, -2.5], "RPBE": [-9.6, -5.8, -3.2], "range_without_RPBE": [2.2, 1.5]}}, "from_the_gas": {"about": "Of an ideal gas that is trapped at every collision, and then either leaves or takes this step, on 15 sites a nm².", "collisions_per_site_and_s_at_10_Pa": [9300.0, 8400.0, 7800.0], "log10_chance_per_collision": {"rev-vdW-DF2": [-10.3, -9.1, -8.2], "r²SCAN+rVV10": [-8.8, -7.8, -7.1], "optB88-vdW": [-10.4, -9.2, -8.3], "RPBE": [-20.5, -17.5, -15.3], "range": [11.7, 9.7, 8.2], "range_without_RPBE": [1.6, 1.4, 1.2]}}}, "in_rev-vdW-DF2": {"apart": {"P(CH3)3*": "P to 1 Cu", "CH3*": "C to 1 Al", "P(CH3)2*": "P to 1 Al and 1 Cu"}, "along_the_path": {"before": {"parting_P5–C10_Å": 1.83, "bonded": "P to 1 Cu"}, "top": {"eV_against_the_top_on_the_structures_mesh": 0.0, "parting_P5–C10_Å": 2.46, "bonded": "P to 1 Al and 1 Cu; C to 1 Cu"}, "after": {"eV_against_the_top_on_the_structures_mesh": -1.06, "parting_P5–C10_Å": 3.62, "bonded": "P to 1 Al and 1 Cu; C to 1 Al"}}, "at_the_top": {"bonds_to_the_slab_Å": {"P5–Cu(s)": [2.28], "P5–Al(s)": [2.42], "C10–Cu(s)": [2.19]}, "own_bonds_Å": {"C1–P5": 1.84, "P5–C6": 1.84}, "bader_charge_e": -0.38, "bader_charges_e": {"C1": -0.5, "P5": 0.63, "C6": -0.51, "C10": -0.25}, "work_function_eV": {"clean": 4.6, "with_it": 3.89}, "d_band_centre_of_the_bonded_atoms_when_clean_eV": -3.3, "largest_move_of_a_slab_atom_Å": 0.4, "wavenumbers_cm-1": "295i 67 98 106 110 141 164 184 196 234 274 296 320 598 658 693 716 813 824 853 923 1102 1256 1272 1377 1382 1387 1396 1402 1404 2929 2933 2942 3011 3013 3022 3023 3028 3078", "structure_Å": "C1 0.00 0.00 2.66; H2 -0.80 0.60 2.20; H3 0.88 0.65 2.80; H4 -0.34 -0.38 3.63; P5 0.50 -1.37 1.54; C6 1.65 -2.32 2.62; H7 2.28 -2.98 2.02; H8 1.10 -2.92 3.36; H9 2.28 -1.59 3.15; C10 -1.63 -2.46 2.13; H11 -2.41 -3.10 1.71; H12 -1.06 -3.03 2.88; H13 -2.08 -1.56 2.55; Al(s) 1.27 -0.73 -0.66; Cu(s) -0.88 -2.42 0.07"}}, "notes": ["No barrier was sought between the gas and its adsorbed state."], "run_times": ["a search for a fragment's poses with the learned potential PET-MAD (85 atoms): 557 s on 16 vCPUs (Intel Xeon).", "a search for a step's saddles with the learned potential PET-MAD (85 atoms): 2,523 s on 16 vCPUs (Intel Xeon).", "rev-vdW-DF2 search for a saddle and its ends in our DFT code, with the learned potential PET-MAD choosing the steps (85 atoms): 10,591 s on 16 vCPUs (Intel Xeon).", "rev-vdW-DF2 relaxation of a slab in our DFT code (72 atoms): 53 s on 16 vCPUs (Intel Xeon).", "rev-vdW-DF2 single point on a slab in our DFT code, with a search for lower electronic states, 3 runs (72 to 85 atoms): 18 to 340 s each on 16 vCPUs (AMD EPYC, Intel Xeon).", "r²SCAN+rVV10 single point on a slab in our DFT code, with a search for lower electronic states, 2 runs (72 to 85 atoms): 152 to 323 s each on 16 vCPUs (Intel Xeon).", "optB88-vdW single point on a slab in our DFT code, with a search for lower electronic states, 2 runs (72 to 85 atoms): 28 to 35 s each on 16 vCPUs (AMD EPYC).", "RPBE single point on a slab in our DFT code, with a search for lower electronic states, 2 runs (72 to 85 atoms): 21 to 34 s each on 16 vCPUs (AMD EPYC).", "searches for saddles and their ends with a learned potential, and not DFT (85 atoms): 22 s on one shared H100.", "rev-vdW-DF2 force constants of an adsorbate by finite differences in our DFT code, 3 runs (85 atoms): 267 to 526 s each on 16 vCPUs (AMD EPYC, Intel Xeon)."]}